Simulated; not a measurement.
{"formula": "ScZr3Co2", "space_group": "Pmc2_1", "property": "magnetic ordering temperature, exchange couplings and magnons", "method": {"name": "r²SCAN linear response, with a classical Monte Carlo", "program": "The DFT code and UppASD 6.0.2"}, "notes": ["The spins are turned slightly, with all the electrons free to relax, and the energy is mapped on E = −Σ J e·e over pairs of unit vectors, so a positive J favours parallel spins.", "The Curie–Weiss temperature is much rougher than an ordering temperature, and can have the wrong sign where couplings compete.", "A coupling's neighbours are the number of such pairs that an atom of its first site has, on average.", "An element's sites are numbered as they come in the structure.", "The remaining notes are on the crystal's structure and ground state.", "r²SCAN puts the magnetic metals Cr, Fe and Co too low in energy beside many of their compounds, so one that has been made can seem unstable, most of all where that element is among its competing phases.", "r²SCAN can give a metal moments that are too large, or that the real one lacks, and can choose the wrong order."], "caution": "Some of these results are doubtful; see the notes after them.", "values": {"neel_temperature_K": 264, "mean_field_temperature_K": 371, "curie_weiss_temperature_K": 47, "model_keeps_the_order": true, "magnon_bandwidth_meV": 435, "fastest_magnon_speed_km_per_s": 83, "slowest_magnon_speed_km_per_s": 42, "mean_spins_with_what_they_induce_μB": {"Co1": 0.61, "Co2": 0.66}, "chief_couplings": [{"pair": "Co1–Co1", "distance_Å": 3.24, "neighbours": 2, "spins": "parallel", "J_meV": 15.7}, {"pair": "Co1–Co1", "distance_Å": 5.32, "neighbours": 4, "spins": "opposed", "J_meV": -8.8}, {"pair": "Co1–Co1", "distance_Å": 6.49, "neighbours": 2, "spins": "parallel", "J_meV": 9.2}, {"pair": "Co2–Co2", "distance_Å": 3.24, "neighbours": 2, "spins": "parallel", "J_meV": 19.6}, {"pair": "Co2–Co2", "distance_Å": 4.18, "neighbours": 2, "spins": "opposed", "J_meV": 0.38}, {"pair": "Co2–Co2", "distance_Å": 6.49, "neighbours": 2, "spins": "parallel", "J_meV": 3.2}, {"pair": "Co1–Co2", "distance_Å": 4.62, "neighbours": 2, "spins": "opposed", "J_meV": -3.8}, {"pair": "Co1–Co2", "distance_Å": 4.74, "neighbours": 2, "spins": "opposed", "J_meV": -4.2}]}, "structure": {"cell": {"a": 3.243, "b": 8.767, "c": 8.045}, "sites": [["Sc", "2a", 0, 0.075, 0], ["Zr", "2a", 0, 0.2811, 0.3509], ["Zr", "2b", 0.5, 0.2061, 0.6677], ["Zr", "2b", 0.5, 0.4427, 0.0217], ["Co", "2a", 0, 0.4275, 0.748], ["Co", "2b", 0.5, 0.065, 0.2754]], "relaxed_in": "r²SCAN", "starting_structure": "a calculated one from the Alexandria database"}, "ground_state": {"method": "r²SCAN", "program": "dft", "energy_above_hull_meV_per_atom": 106, "magnetic_order": "antiferromagnetic"}, "notes_on_the_results": {"notes": ["In this calculation it is a metal.", "All of one atom's couplings add up to: Co1 +108, Co2 +69.9 meV. In such a sum each counts as positive where it favours this order. The model fades them out between 12 and 24 Å, and each sum is of the faded ones, though the chief couplings are given whole. In the model, parallel spins lie 39 meV per spin above this order, with the structure held.", "In the model this order is stable against every small turn, so no spiral, canting or other order lies lower.", "Moments this small change their size as they turn, which the model leaves out, so the temperatures may be wrong by a factor of two or more.", "The magnons are from linear spin-wave theory without anisotropy. The higher magnons would be broadened by the electrons' spin flips. The model holds these small moments at a fixed size, so its magnons may be far off.", "The response is on a k-mesh of 500 points, with a smearing of 0.1 eV.", "A metal's distant couplings converge slowly. In our test on 142 metals of up to 16 atoms, by the force theorem, a k-mesh 1.5 times as fine, with the couplings faded out by 36 Å, changed the mean-field temperature by a median 1%. It changed those stiffnesses and magnon speeds that we would give as values by a median 3%, and one in ten by over 14%, and it reversed the order's stability against small turns in 9 of the metals."]}, "run_times": {"this_property": ["r²SCAN single point (12 atoms, 72 k-points, spin-polarised, light settings): 29 s on 4 vCPUs (AMD EPYC).", "r²SCAN single point with exchange couplings (12 atoms, 500 k-points, spin-polarised): 14 min on 60 vCPUs (Intel Xeon).", "UppASD, classical Heisenberg Monte Carlo temperature scan with the model's ground state and spin waves (4 spins and 2,012 couplings per cell, supercells of some thousands of spins): 7.6 min on 2 vCPUs (AMD EPYC).", "Together these used 15 vCPU-hours."]}}